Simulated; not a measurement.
{"formula": "TiCr2B2", "space_group": "I4/mmm", "property": "orbital make-up of the electronic states", "method": {"name": "r²SCAN, with Löwdin's projections of the states", "program": "our DFT code", "known_error": "In our tests on 61 crystals, our DFT code and VASP agreed within 0.05 eV on a centre and 1 point on a share nine times in ten, but another choice of orbitals often changes a share by 10 to 60% of itself, and typically moves a centre by 0.1 eV, or by 0.3 for an early metal's d and 0.7 for a metal's p."}, "notes": ["Our DFT code projects the states on free atoms' orbitals, made orthogonal by Löwdin's method, and our own script averages over energy, so counts and shares are approximate.", "A shell's centre is the mean energy of the middle 80% of its filled states, over all its element's atoms, and its marks are the means around their 10% and 90% points. Its count includes its share of the bonds, so a formally empty shell has one too.", "Energies are from the Fermi level, and states are counted down to −17 eV. A shell may have gaps between its marks, so its centre is a mean and needn't be a level. Weight in a distant band can pull a mark far out, and the centre too.", "Densities of states are of both spins, and are converged to about 5%, except beside narrow peaks and in dips. Those at the Fermi level are averaged over about 0.1 eV, so beside a steep edge they take in its tail.", "The rest of the states lies in shells that aren't named, such as most elements' outer s, or in no orbital, as between the atoms. Most metals' empty p shells aren't projected on, so their neighbours' counts and shares take in part of that weight.", "The remaining notes are on the crystal's structure and ground state.", "r²SCAN puts the magnetic metals Cr, Fe and Co too low in energy beside many of their compounds, so one that has been made can seem unstable, most of all where that element is among its competing phases."], "values": {"filled_shells": {"Ti 3d": {"electrons_per_atom": 2.8, "centre_eV": -2.68, "lower_mark_eV": -6.5, "upper_mark_eV": -0.6}, "Cr 3d": {"electrons_per_atom": 5.1, "centre_eV": -2.84, "lower_mark_eV": -5.5, "upper_mark_eV": -1.1}, "B 2p": {"electrons_per_atom": 2.7, "centre_eV": -4.1, "lower_mark_eV": -7.3, "upper_mark_eV": -1.7}}, "states_at_the_fermi_level_per_eV_per_atom": 0.36, "mean_states_per_eV_per_atom_in_ranges_from_the_fermi_level": {"−1.5 to 0 eV": 0.35, "−0.3 to 0 eV": 0.39, "0 to 0.3 eV": 0.43, "0 to 1.5 eV": 0.96}, "shares_at_the_fermi_level_percent": {"Cr 3d": 55, "Ti 3d": 31, "B 2p": 11, "the rest": 3}, "states_at_the_fermi_level_per_eV_per_atom_of_its_element": {"Ti 3d": 0.57, "Cr 3d": 0.5, "B 2p": 0.096}}, "structure": {"cell": {"a": 3.251, "c": 9.387}, "sites": [["Ti", "2a", 0, 0, 0], ["Cr", "4d", 0, 0.5, 0.25], ["B", "4e", 0, 0, 0.409]], "relaxed_in": "r²SCAN", "starting_structure": "a guess, made by putting other elements into a structure that a learned potential had relaxed, and scaling its cell"}, "ground_state": {"method": "r²SCAN", "program": "our DFT code", "energy_above_hull_meV_per_atom": 211, "magnetic_order": "none"}, "notes_on_the_results": {"notes": ["Within 1.5 eV of the Fermi level the density of states, per eV and atom and averaged over about 0.1 eV, is highest (1.32) at +0.90 eV. Within 1.5 eV of the Fermi level it is lowest (0.27) at −0.50 eV."]}, "run_times": {"this_property": ["Our DFT code, r²SCAN single point with density of states (5 atoms, 12×12×12 k-mesh, 21×21×21 k-mesh for the density of states): 30 s on 4 vCPUs (AMD EPYC)."]}}